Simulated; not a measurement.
{"formula": "Y6MgCu2", "space_group": "Immm", "property": "Bader charges", "method": {"name": "r²SCAN, with Bader's analysis of the density", "program": "our DFT code", "known_error": "In our tests on over 100 crystals, our DFT code's and VASP's mean charges of an element differed by 0.01 e in the median, and by about 0.3 e at most, in perchlorates, where our DFT code's match a calculation with all the electrons."}, "notes": ["Sites are numbered by element in the order of the structure's list, and are given only where an element's atoms differ by 0.05 e or more.", "A Bader charge is not an oxidation state: in a salt it's usually smaller, and in an alloy it also counts how the atoms share the space.", "Our own script averages the atoms' charges, and gives any maximum of the density on a bond between two like atoms of a non-metal or metalloid to those atoms.", "Electrons between the atoms, as in an electride, count as an atom's unless the density has a maximum there."], "caution": "The crystal's structure or ground state is in some doubt; see the notes after the results.", "structure": {"cell": {"a": 9.522, "b": 9.875, "c": 10.33}, "sites": [["Y", "8l", 0, 0.1989, 0.2353], ["Y", "8m", 0.3048, 0, 0.3212], ["Y", "8n", 0.2886, 0.1836, 0], ["Mg", "2a", 0, 0, 0], ["Mg", "2c", 0.5, 0.5, 0], ["Cu", "4g", 0, 0.3516, 0], ["Cu", "4j", 0.5, 0, 0.119]], "relaxed_in": "r²SCAN", "starting_structure": "a calculated one from the Alexandria database"}, "values": {"mean_charges_e": {"Y": 0.95, "Mg": -1.6, "Cu": -2.06}, "charges_of_unlike_sites_e": {"Y1": 0.58, "Y2": 1.13, "Y3": 1.15, "Mg1": -1.41, "Mg2": -1.78, "Cu1": -2.13, "Cu2": -2.0}, "mean_basin_volumes_Å3": {"Y": 24.1, "Mg": 37.9, "Cu": 30.0}}, "ground_state": {"method": "r²SCAN", "program": "our DFT code", "energy_above_hull_meV_per_atom": 23, "magnetic_order": "ferromagnetic", "kind_of_order_is_decided_in_this_method": false}, "notes_on_the_results": {"notes": ["The remaining notes are on the crystal's structure and ground state.", "The magnetic order is undecided, since the lowest states are too close to rank with confidence. DFT often gives a metal weak moments that the real one lacks, so this one's may not be real."]}, "run_times": {"this_property": ["Our DFT code, r²SCAN single point with Bader charges (18 atoms, 192 k-points, spin-polarised): 74 s on 16 vCPUs (AMD EPYC)."]}}